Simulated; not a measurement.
{"material": "amorphous Ti₁₀Te₉₀ oxide", "nominal_atomic_percent": {"O": 66.67, "Te": 30.0, "Ti": 3.33}, "how_its_cells_were_made": "The learned potential PET-MAD-S 1.6 cooled 6 melts of about 100 atoms (starting temperature 2700 to 3000 K) at 60 to 65 K/ps, with its pressure corrected to DFT's, to 45% of their starting temperature, and then to 300 K in a few ps. VASP, in r²SCAN+rVV10 without spin, then relaxed each glass's atoms and volume at 0 K. Springs kept the hot anions from pairing. So fast a quench leaves more disorder than a real glass has, and the composition may really crystallise or unmix.", "cell": "Number 5 of 5. One cell's values scatter about the glass's.", "atoms_in_the_cell": {"O": 66, "Te": 30, "Ti": 3}, "structure": {"method": "A learned potential's quench, last relaxed in r²SCAN+rVV10 by our DFT code.", "cubic_cell_side_angstrom": 11.593, "positions_angstrom": {"O": [[8.99, 0.16, 0.16], [9.56, 6.95, 0.65], [5.64, 10.92, 9.27], [4.89, 0.85, 0.69], [5.11, 4.09, 3.89], [7.73, 8.55, 0.68], [9.27, 4.22, 0.38], [0.52, 8.59, 0.72], [1.81, 1.7, 2.89], [7.38, 9.28, 3.12], [6.08, 8.26, 10.41], [0.81, 5.28, 8.33], [2.2, 2.79, 9.15], [8.8, 11.18, 4.51], [5.97, 10.56, 5.13], [11.48, 11.18, 2.33], [7.42, 3.69, 10.04], [10.24, 6.17, 6.59], [8.95, 0.36, 9.09], [5.43, 3.75, 0.37], [3.16, 2.46, 6.71], [0.53, 3.67, 11.18], [9.29, 3.21, 6.44], [1.66, 7.73, 7.82], [0.21, 8.42, 5.4], [10.84, 2.16, 8.6], [9.95, 9.15, 2.26], [1.91, 10.14, 9.96], [1.33, 7.02, 10.35], [5.51, 5.63, 9.02], [4.44, 9.94, 11.54], [6.32, 7.93, 7.35], [9.09, 8.35, 7.64], [5.17, 5.54, 6.29], [2.28, 11.28, 1.07], [4.09, 1.58, 4.31], [2.14, 3.61, 4.7], [10.3, 1.96, 1.85], [1.21, 6.01, 5.4], [10.38, 4.84, 4.21], [2.98, 4.19, 1.8], [4.93, 6.14, 2.24], [5.28, 0.85, 7.07], [8.07, 5.69, 8.24], [7.56, 2.31, 1.08], [10.53, 5.77, 10.13], [3.01, 2.42, 0.08], [2.5, 6.41, 0.79], [2.73, 8.48, 2.21], [0.37, 3.5, 6.56], [7.48, 10.61, 7.2], [7.35, 4.73, 2.32], [1.47, 10.37, 7.0], [9.46, 7.55, 4.4], [2.53, 10.22, 4.44], [4.39, 8.07, 4.36], [8.11, 9.6, 9.8], [10.9, 9.78, 9.06], [10.94, 1.42, 4.92], [7.01, 5.94, 11.57], [10.12, 11.05, 6.89], [6.87, 1.83, 4.15], [11.43, 0.44, 10.6], [0.09, 7.02, 2.97], [4.91, 3.03, 8.93], [7.63, 4.56, 4.98]], "Te": [[7.64, 9.71, 4.97], [2.2, 1.7, 4.78], [2.28, 3.93, 10.67], [3.73, 1.72, 8.33], [8.43, 6.85, 6.74], [0.65, 1.02, 1.47], [0.68, 11.05, 8.89], [0.27, 8.91, 2.62], [10.72, 5.38, 0.36], [3.09, 5.91, 2.56], [1.91, 8.74, 6.15], [4.86, 6.8, 7.58], [7.87, 7.36, 10.71], [3.51, 11.55, 11.25], [0.15, 7.01, 8.84], [2.26, 8.19, 0.04], [10.69, 11.22, 5.13], [8.57, 7.84, 2.32], [6.65, 4.16, 8.44], [10.56, 3.84, 7.83], [9.16, 3.46, 4.55], [1.92, 4.64, 6.42], [8.65, 0.99, 1.82], [3.94, 9.54, 3.37], [4.41, 2.66, 1.47], [5.57, 2.58, 5.14], [6.47, 10.11, 10.82], [9.82, 1.43, 10.32], [5.61, 10.58, 7.27], [6.33, 5.56, 3.65]], "Ti": [[7.34, 4.15, 0.43], [10.98, 6.62, 4.75], [9.12, 10.18, 8.35]]}}, "density": {"method": "The volume that VASP's r²SCAN+rVV10 gave after the learned potential's quench.", "known_error": "It was 4% from the measured density (root mean square) in 45 oxide glasses and dense films.", "g_per_cm3": 5.36}, "thermal_conductivity": {"method": "Calculated by the harmonic theory of Allen and Feldman, in r²SCAN+rVV10 without spin, by our plane-wave PAW DFT code. That relaxed the cell's atoms again at its volume, to 0.003 eV/Å, and found its force constants by perturbation theory, at 500 eV and Γ. They were interpolated to 4×4×4 wavevectors, with the long-ranged forces of the Born charges. A mode's diffusivity sums its couplings to the others by the heat flux, and we gave that sum's delta function a Gaussian's standard deviation of 0.92 meV, which is four spacings of the lower half of the modes. The modes have Bose–Einstein statistics, and the structure is frozen at every temperature. Anharmonicity, the long free paths of sound waves, any electrons' heat and a film's interfaces are left out.", "known_error": "It usually reads low, and it failed its check on films. For about 55 bulk oxide glasses at room temperature, it gave a median 0.8 of the measured value, and 0.65 to 1.1 for eight in ten. About a quarter of those were measured as diffusivities, which we multiplied by our own heat capacities. For 19 oxide and nitride films the median was 0.8 too, but that range was 0.5 to 1.6, and it predicted the changes between one laboratory's films no better than assuming none. In–Zn and In–Ga–Zn oxides read 0.45 to 0.75, and no oxide of Hf or Zr could be checked. Other temperatures are nearly unchecked, and the cold values can be much lower still, as Si₃N₄'s was at 100 K.", "at_300_k_w_per_m_k": 0.535, "along_x_y_and_z_at_300_k_w_per_m_k": [0.484, 0.532, 0.589], "by_temperature_w_per_m_k": {"100 K": 0.312, "150 K": 0.399, "200 K": 0.46, "250 K": 0.503, "300 K": 0.535, "400 K": 0.576, "500 K": 0.599, "600 K": 0.613}}, "dielectric_response": {"method": "Perturbation theory in r²SCAN+rVV10 by our DFT code, on a shifted 2×2×2 mesh, with the ions' part from the harmonic modes at Γ. One soft mode can dominate that part in a cell.", "known_error": "These weren't themselves checked against measurements. In 356 oxide cells both constants were a median 2% above those of a method in VASP, whose static constant erred by about 25% against measured oxides. That one was 1.6 to 1.8 times too high for five of nine films with much La or Zr, and only 0.4 to 0.6 of the four highest measured constants, those of Nb₂O₅, SrTa₂O₆, LaLuO₃ and a bismuth borate.", "electronic_dielectric_constant": 4.65, "static_dielectric_constant": 26.6, "mean_born_charges_e": {"O": -2.27, "Te": 4.38, "Ti": 6.2}}, "notes_on_the_results": {"remarks": ["One melt gave no relaxation. The relaxation stalled."]}, "run_times": ["r²SCAN+rVV10 relaxation, perturbation theory with a field and Allen–Feldman sums in our DFT code (99 atoms): 713 s on 16 vCPUs (AMD EPYC)."]}